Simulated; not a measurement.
{"formula": "Rb4Th2(P2Se6)3", "space_group": "P-1", "property": "point defect", "of": {"defect": "Rb vacancy", "site": ["Rb", "2i", 0.296, 0.8296, 0.6522]}, "method": {"name": "HSE06 supercell at one k-point, with the atoms held where r²SCAN+rVV10 left them after a search in PBEsol, and corrected for its size", "program": "VASP 6.6.1, with our DFT code for the band gap and the permittivities, and pydefect 0.10.1 for the correction", "known_error": "This sort of defect wasn't checked systematically, but donors' levels deeper than 0.1 eV were 0.3 eV from measured ones on average, and anion vacancies' 0.5 eV; it binds localised holes less deeply than our study in r²SCAN, by up to 2 eV in the widest gaps."}, "notes": ["Charges from +3 to −1 were calculated, in a supercell of 60 atoms whose images lie 10.3 Å apart. There, at one mean-value k-point, away from Γ, VASP relaxed ten defect structures with PBEsol, and then, with r²SCAN+rVV10, the best at each charge that the defect held. A relaxation stops, often at its first step in the second functional, once it is predicted to gain under 4 meV more in the first or 8 meV in the second, and that gain is counted. One that runs out of steps may have up to 50 meV left. The size correction (after Kumagai and Oba) uses a static permittivity of 9.2 to 11.9 by axis. Of three sites it is on the one that is lowest at a charge of +1, by 0.11 and 0.26 eV in PBEsol. Its other charges were started only there, and on another site its levels may differ. Of the eight sites that Rb has, only three were calculated.", "The remaining notes are on the crystal's structure and ground state.", "A measured crystal that otherwise matches it is reported with a distortion to a lower symmetry, which the calculated one lacks.", "The gap in r²SCAN+rVV10 is typically 20 to 30% too narrow, by our tests."], "caution": "Some of these results are doubtful; see the notes after them.", "values": {"host_band_gap_eV": 2.33, "stable_charges": [0, -1], "further_charges_may_be_stable": true, "transition_levels": [{"charges": "0/-1", "above_valence_band_eV": 0.33, "below_conduction_band_eV": 2.0}]}, "structure": {"cell": {"a": 10.3, "b": 10.546, "c": 16.693, "alpha": 90.4, "beta": 107.74, "gamma": 91.85}, "sites": [["Rb", "2i", 0.0239, 0.2521, 0.0321], ["Rb", "2i", 0.2585, 0.3186, 0.3705], ["Rb", "2i", 0.296, 0.8296, 0.6522], ["Rb", "2i", 0.4541, 0.7394, 0.9597], ["Th", "2i", 0.1948, 0.7755, 0.2784], ["Th", "2i", 0.2266, 0.2813, 0.6705], ["P", "2i", 0.0444, 0.9579, 0.7739], ["P", "2i", 0.0704, 0.5764, 0.4906], ["P", "2i", 0.2154, 0.085, 0.8512], ["P", "2i", 0.2739, 0.5695, 0.1218], ["P", "2i", 0.4599, 0.4948, 0.2152], ["P", "2i", 0.4911, 0.9285, 0.4466], ["Se", "2i", 0.0053, 0.9419, 0.351], ["Se", "2i", 0.0126, 0.2454, 0.4858], ["Se", "2i", 0.0313, 0.5647, 0.3518], ["Se", "2i", 0.0996, 0.7644, 0.7789], ["Se", "2i", 0.1105, 0.2711, 0.8271], ["Se", "2i", 0.1139, 0.0019, 0.1673], ["Se", "2i", 0.1237, 0.5171, 0.1871], ["Se", "2i", 0.2448, 0.4886, 0.0001], ["Se", "2i", 0.2734, 0.0296, 0.9793], ["Se", "2i", 0.2725, 0.5155, 0.5657], ["Se", "2i", 0.2945, 0.1129, 0.5379], ["Se", "2i", 0.2959, 0.7768, 0.1279], ["Se", "2i", 0.3574, 0.4507, 0.8195], ["Se", "2i", 0.3692, 0.7668, 0.4687], ["Se", "2i", 0.3741, 0.0831, 0.7886], ["Se", "2i", 0.3789, 0.0112, 0.3269], ["Se", "2i", 0.4181, 0.2947, 0.2186], ["Se", "2i", 0.468, 0.6175, 0.3277]], "relaxed_in": "r²SCAN+rVV10", "starting_structure": "a measured one from the Crystallography Open Database"}, "ground_state": {"method": "r²SCAN+rVV10", "program": "our DFT code", "energy_above_hull_meV_per_atom": 0, "magnetic_order": "none"}, "notes_on_the_results": {"notes": ["VASP then ran HSE06 on two of the defect's structures and on the perfect cell, with the atoms held. Those are the states that were stable in r²SCAN or might become so, and the hybrid hasn't tested any other charge. The valence-band top is the perfect cell's highest level, moved by r²SCAN's step from its k-point to the true top, and the gap of 2.3 eV is HSE06's by our DFT code. These values leave out spin–orbit coupling, which hardly changes the ground state's gap.", "As the Fermi level rises through the gap, the defect's charge goes from 0 to −1. (0/−1) lies 0.33 eV above the valence-band top and 2.00 eV below the conduction-band bottom. No positive state was found to be stable in the gap (but no starting structure put a second hole into the first one's distortion).", "Counting from the valence-band top, the study from r²SCAN+rVV10's energies, in the same gap, has (0/−1) at 0.61 eV. That study's energy at a charge of 0 isn't plain r²SCAN's, whose self-interaction tends to spread a carrier. The trapped hole's energy is taken from its orbital, as calculated in the same structure without that carrier.", "At a charge of 0, with one unpaired electron and 73% of the atoms' spin on two Se, its 9 nearest Se (at first 3.37 to 3.98 Å away) move by up to 0.1 Å outwards and 0.4 Å inwards, and its 3 nearest P (at first 3.94 to 4.01 Å away) move about 0.05 Å inwards. At a charge of −1, its 9 nearest Se (at first 3.37 to 3.98 Å away) move by up to 0.1 Å outwards and 0.2 Å inwards, and its 3 nearest P (at first 3.94 to 4.01 Å away) move about 0.05 Å inwards.", "With self-interaction taken out, the study in r²SCAN traps a hole 0.61 eV from the valence-band top, at a charge of 0. Methods can differ by half an eV or more on such a carrier, even on one structure.", "Much of the conduction-band bottom lies on Th, whose 5f levels r²SCAN+rVV10 misplaces, so the defect's levels are less sure than usual.", "The remaining notes are on the crystal's structure and ground state.", "The crystal's relaxation began in space group P1 with 60 atoms in the primitive cell, and ended within 0.03 Å of the higher symmetry of space group P-1."]}, "run_times": {"this_property": ["Our DFT code, r²SCAN single point (60 atoms, 9 k-points): 5 s on one H100 GPU.", "Our DFT code, r²SCAN single point (60 atoms, 24 k-points): 73 s on 16 vCPUs (Intel Xeon).", "Our DFT code, r²SCAN single point with band energies, 4 runs (60 atoms): from 32 s (12 k-points, bands at 4 k-points) to 3.4 min (9 k-points, bands at 15 k-points) on 16 vCPUs (AMD EPYC), summing to 7.5 min.", "Our DFT code, HSE06 single point with band energies (60 atoms, 4 k-points, bands at 3 k-points): 37 min on 32 vCPUs (AMD EPYC).", "Our DFT code, r²SCAN DFPT Γ-point phonons, permittivity and Born charges with their ground state (60 atoms, 12 k-points, further k-points of its own for the field's response): 35 s on one H100 GPU.", "pydefect, finite-size charge corrections, 24 runs: 2 to 4 s each on 4 vCPUs (AMD EPYC), summing to 65 s.", "Its runs, timed or not, include those on the perfect crystal, and the semilocal search for the defect's structures."]}}